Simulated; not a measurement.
{"series": "Loss of an alkene from OEt in Zr(OEt)Z3, in the gas", "what_changes": "the ligand Z, which stays", "about": "These values are gathered from the members' own records, and the series may have further members that aren't given here. A pair of members is compared in the methods that have both. The methods disagree on it if two put it in opposite orders, each by more than any stated margin, and it's otherwise too close to tell if one is within that margin. Signs are counted likewise. A percentage is null where the mean size is within the margin. Agreement between methods doesn't show that they're right.", "quantities": [{"quantity": "the reaction's enthalpy at 298 K, in kJ/mol", "methods_and_checks": ["Single points, in Gaussian bases, on PBE0-D3(BJ) structures, with shared vibrational and spin–orbit terms. CCSD(T) is in a triple-zeta basis, with MP2's correction to quadruple zeta. A member may never have been made. The check that follows covers only the members that are marked as within it. On 16 measured enthalpies of reductive elimination (of H2, CH4, SiH4 or a halogen, mostly from groups 13 and 14), ωB97M-V is off by a mean of 11 kJ/mol (3.7%), and passes the marks that were set beforehand."], "members": [{"member": "ZrCl3(OEt) (Z = Cl)", "ωB97M-V": 71.3, "PBE0-D3(BJ)": 87.0, "r²SCAN-D4": 80.3, "ωB97M(2)": 76.9, "CCSD(T)": 71.3}, {"member": "Zr(NMe2)3(OEt) (Z = NMe2, dimethylamido)", "ωB97M-V": 62.1, "PBE0-D3(BJ)": 77.4, "r²SCAN-D4": 70.1, "ωB97M(2)": 65.0, "CCSD(T)": 60.1}, {"member": "Zr(OMe)3(OEt) (Z = OMe, methoxo)", "ωB97M-V": 60.8, "PBE0-D3(BJ)": 76.4, "r²SCAN-D4": 69.6, "ωB97M(2)": 64.3, "CCSD(T)": 59.2}, {"member": "Zr(OEt)4 (Z = OEt, ethoxo)", "ωB97M-V": 61.7, "PBE0-D3(BJ)": 77.1, "r²SCAN-D4": 69.9, "ωB97M(2)": 65.0, "CCSD(T)": 60.3}], "agreement": {"margin": 4.0, "all methods": {"on_each_member's_sign": {"agree": 4, "disagree": 0}, "on_each_pair's_order": {"agree": 3, "disagree": 0, "too_close_to_tell": 3}}, "PBE0-D3(BJ) against ωB97M-V": {"on_each_member's_sign": {"agree": 4, "disagree": 0}, "on_each_pair's_order": {"agree": 3, "disagree": 0, "too_close_to_tell": 3}, "mean_difference": 15.5, "mean_absolute_difference_as_percent_of_the_mean_size": 24.2, "mean_absolute_difference_in_changes_between_members_as_percent_of_their_mean_size": 4.4}, "r²SCAN-D4 against ωB97M-V": {"on_each_member's_sign": {"agree": 4, "disagree": 0}, "on_each_pair's_order": {"agree": 3, "disagree": 0, "too_close_to_tell": 3}, "mean_difference": 8.5, "mean_absolute_difference_as_percent_of_the_mean_size": 13.3, "mean_absolute_difference_in_changes_between_members_as_percent_of_their_mean_size": 11.3}, "ωB97M(2) against ωB97M-V": {"on_each_member's_sign": {"agree": 4, "disagree": 0}, "on_each_pair's_order": {"agree": 3, "disagree": 0, "too_close_to_tell": 3}, "mean_difference": 3.83, "mean_absolute_difference_as_percent_of_the_mean_size": 6.0, "mean_absolute_difference_in_changes_between_members_as_percent_of_their_mean_size": 26.0}, "CCSD(T) against ωB97M-V": {"on_each_member's_sign": {"agree": 4, "disagree": 0}, "on_each_pair's_order": {"agree": 3, "disagree": 0, "too_close_to_tell": 3}, "mean_difference": -1.25, "mean_absolute_difference_as_percent_of_the_mean_size": 2.0, "mean_absolute_difference_in_changes_between_members_as_percent_of_their_mean_size": 19.4}}}, {"quantity": "the saddle point's enthalpy over the separate reactants at 298 K, in kJ/mol", "methods_and_checks": ["Single points, in Gaussian bases, on PBE0-D3(BJ) structures, with shared vibrational and spin–orbit terms. CCSD(T) is in a triple-zeta basis, with MP2's correction to quadruple zeta. A member may never have been made. The check that follows covers only the members that are marked as within it. A check on 9 measured activation energies (of β-hydride elimination from alkyls of B, Al and Ga, and of the decay of SiH4, Si2H6 and GeH4) missed its marks, as only 5 gave a saddle in PBE0. With ωB97M-V added for such saddles, 9 of the same cases give one, and ωB97M-V is off by a mean of 10 kJ/mol (6.3%), and most on Si2H6, whose saddle lies under its products. Its changes between like molecules are 83% off, and too few are clear for a verdict."], "members": [{"member": "ZrCl3(OEt) (Z = Cl)", "ωB97M-V": 251.9, "PBE0-D3(BJ)": 251.9, "r²SCAN-D4": 237.3, "ωB97M(2)": 248.5, "CCSD(T)": 254.8}, {"member": "Zr(NMe2)3(OEt) (Z = NMe2, dimethylamido)", "ωB97M-V": 276.8, "PBE0-D3(BJ)": 272.4, "r²SCAN-D4": 259.5, "ωB97M(2)": 277.1, "CCSD(T)": 278.5}, {"member": "Zr(OMe)3(OEt) (Z = OMe, methoxo)", "ωB97M-V": 276.4, "PBE0-D3(BJ)": 272.1, "r²SCAN-D4": 256.9, "ωB97M(2)": 276.2, "CCSD(T)": 279.1}, {"member": "Zr(OEt)4 (Z = OEt, ethoxo)", "ωB97M-V": 276.9, "PBE0-D3(BJ)": 272.9, "r²SCAN-D4": 257.5, "ωB97M(2)": 276.5, "CCSD(T)": 279.5}], "agreement": {"margin": 4.0, "all methods": {"on_each_member's_sign": {"agree": 4, "disagree": 0}, "on_each_pair's_order": {"agree": 3, "disagree": 0, "too_close_to_tell": 3}}, "PBE0-D3(BJ) against ωB97M-V": {"on_each_member's_sign": {"agree": 4, "disagree": 0}, "on_each_pair's_order": {"agree": 3, "disagree": 0, "too_close_to_tell": 3}, "mean_difference": -3.17, "mean_absolute_difference_as_percent_of_the_mean_size": 1.2, "mean_absolute_difference_in_changes_between_members_as_percent_of_their_mean_size": 17.9}, "r²SCAN-D4 against ωB97M-V": {"on_each_member's_sign": {"agree": 4, "disagree": 0}, "on_each_pair's_order": {"agree": 3, "disagree": 0, "too_close_to_tell": 3}, "mean_difference": -17.7, "mean_absolute_difference_as_percent_of_the_mean_size": 6.5, "mean_absolute_difference_in_changes_between_members_as_percent_of_their_mean_size": 22.3}, "ωB97M(2) against ωB97M-V": {"on_each_member's_sign": {"agree": 4, "disagree": 0}, "on_each_pair's_order": {"agree": 3, "disagree": 0, "too_close_to_tell": 3}, "mean_difference": -0.925, "mean_absolute_difference_as_percent_of_the_mean_size": 0.4, "mean_absolute_difference_in_changes_between_members_as_percent_of_their_mean_size": 15.0}, "CCSD(T) against ωB97M-V": {"on_each_member's_sign": {"agree": 4, "disagree": 0}, "on_each_pair's_order": {"agree": 3, "disagree": 0, "too_close_to_tell": 3}, "mean_difference": 2.48, "mean_absolute_difference_as_percent_of_the_mean_size": 0.9, "mean_absolute_difference_in_changes_between_members_as_percent_of_their_mean_size": 4.9}}}]}